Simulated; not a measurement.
{"formula": "KTb2CuS4", "space_group": "Cmcm", "property": "surface energy and band edges", "of": {"face": "(0 1 1)", "terminations": ["S, with K at 0.09 Å and Tb at 0.76 Å beneath it as cut", "Cu, with S at 0.36 Å and S at 0.90 Å beneath it as cut"]}, "method": {"name": "r²SCAN on a slab, with HSE06 for the band edges that are marked so", "program": "our DFT code", "known_error": "In our tests on ten faces, ionisation energies were on average 0.4 eV off in HSE06 and 0.8 in r²SCAN, and up to 1.1 and 1.7 too low (MgO), and seven faces' affinities 0.3 and 0.4 eV off on average, and up to 0.9 and 1.2; the surface energy is untested."}, "notes": ["The band edges are the crystal's own, and leave out the face's states in the gap, which either side may hold.", "The cut isn't flat, but goes round some atoms.", "The slab's two sides differ, so its energy and stress are their means, and any pair of numbers is in the order of the terminations.", "The band edges leave out the 4f levels of Tb, which may really lie in the gap and set the ionisation energy or the affinity.", "The slab is bare and stoichiometric. A learned potential (PET-OMat) chose its cut and starting positions, from which r²SCAN relaxed it, with its middle held. A reconstruction may have been missed.", "The remaining notes are on the crystal's structure and ground state.", "Tb is calculated as trivalent, with its 4f electrons held in the core, so their moment and levels are left out. Its PAW file is pslibrary's, regenerated with an added f projector that was set by agreement with VASP.", "r²SCAN puts Cu's and Ag's filled d levels too high, so such a compound's gap is typically 0.6 to 1.1 eV too narrow, and can close."], "values": {"mean_surface_energy_J_per_m2": 0.64, "ionisation_energy_eV": [4.11, 5.04], "electron_affinity_eV": [2.96, 3.89], "ionisation_energy_hse06_eV": [4.69, 5.62], "electron_affinity_hse06_eV": [2.8, 3.73], "filled_surface_states_above_valence_top_eV": 0.28, "mean_tensile_surface_stress_averaged_over_directions_N_per_m": 0.2, "outer_atoms_move_out_from_slab_middle_A": [{"S": 0.03}, {"Cu": -0.24}]}, "structure": {"cell": {"a": 3.96, "b": 13.501, "c": 13.713}, "sites": [["K", "4c", 0, 0.1085, 0.25], ["Tb", "8f", 0, 0.3655, 0.0628], ["Cu", "4c", 0, 0.8369, 0.25], ["S", "4a", 0, 0, 0], ["S", "4c", 0, 0.4303, 0.25], ["S", "8f", 0, 0.2632, 0.6121]], "relaxed_in": "r²SCAN", "starting_structure": "a measured one from the Crystallography Open Database", "slab": {"atoms": 80, "thickness_A": 24.1, "surface_cell": {"a": 3.96, "b": 19.24, "gamma": 90.0}}}, "ground_state": {"method": "r²SCAN", "program": "our DFT code", "energy_above_hull_meV_per_atom": 0, "magnetic_order_without_4f_moments": "none"}, "notes_on_the_results": {"notes": ["The cut breaks 7.9 K–S (3.12 to 3.73 Å), 6.6 Tb–S (2.71 to 2.82 Å) and 1.3 Cu–S (2.32 Å) bonds per nm², besides 2.6 Tb–Cu (3.26 Å) contacts, for the two new faces together."]}, "run_times": {"this_property": ["The learned potential PET-OMat, first guess at the structure, which DFT may not use (16 atoms): 8 s on 4 vCPUs (AMD EPYC).", "The learned potential PET-OMat, screening and relaxations of candidate slabs, 4 runs (at most 128 atoms): from 42 s (1 face) to 6.6 min (14 faces) on 16 vCPUs, summing to 9.7 min.", "Our DFT code, r²SCAN single point, 14 runs: from 24 s (96 atoms, 1 k-point, cell with vacuum) to 6.2 min (80 atoms, 42 k-points, cell with vacuum) on 16 vCPUs, summing to 24 min.", "Our DFT code, r²SCAN single point, 7 runs: from 28 s (16 atoms, 8 k-points, cell with vacuum) to 1.9 min (32 atoms, 10 k-points, cell with vacuum) on 4 vCPUs (Intel Xeon), summing to 7.4 min.", "Our DFT code, r²SCAN relaxation in a fixed cell, 8 runs (cell with vacuum): from 23 s (16 atoms, 15 k-points, 5 steps) to 5.6 min (80 atoms, 12 k-points, 7 steps) on 16 vCPUs (Intel Xeon), summing to 17 min.", "Our DFT code, r²SCAN single point with band energies, 4 runs (cell with vacuum): from 83 s (32 atoms, 18 k-points, bands at 32 k-points) to 5.0 min (80 atoms, 16 k-points, bands at 15 k-points) on 16 vCPUs (Intel Xeon), summing to 15 min.", "Our DFT code, r²SCAN single point with band energies, 2 runs (16 atoms, bands at 1 k-point): 27 s (24 k-points) and 37 s (40 k-points) on 4 vCPUs (Intel Xeon).", "Our DFT code, HSE06 single point, 5 runs: from 2.1 min (16 atoms, 40 k-points) to 41 min (48 atoms, 5 k-points, cell with vacuum) on 16 vCPUs (Intel Xeon), summing to 99 min.", "Together these used 44 vCPU-hours.", "These runs were for 4 cuts of its faces together."]}}